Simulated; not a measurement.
{"property": "hyperfine couplings of a paramagnetic defect, as ESR and ENDOR would see them", "host": "α-Al₂O₃", "formula": "Al2O3", "defect": "C on a site of Al next to Mg on a site of Al", "symbol": "C_Al–Mg_Al", "charge": 2, "spin_S": "1", "method": "Every coupling is calculated by DFT, and not measured, in the plane-wave PAW program VASP 6.6.1 (a patched build), with the tensors as in Szász, Hornos, Marsman and Gali (Phys. Rev. B 88, 075202). Each is under its method's name: the screened hybrid HSE06; DD-PBE0, an unscreened hybrid with a share of 1/ε∞ = 0.322 of exact exchange (with ε∞ from r²SCAN in our DFT code); the meta-GGA r²SCAN; or the GGA PBEsol. With less exact exchange a trapped carrier tends to spread further. The cell has 190 sites, on r²SCAN's lattice from our DFT code, with the Γ point alone, a cutoff of 405 eV and the PAW files Al_GW, C, Mg_pv and O. The starting structure and the spin came from an earlier search over sites, shapes and spins, in r²SCAN and HSE06 in our DFT code. HSE06 relaxed it at that spin, aiming at forces under 0.05 eV/Å. Each method was then made self-consistent at that one structure and spin, from HSE06's orbitals. The contact term includes VASP's perturbative term for the core's polarisation at C and O, which VASP finds with a GGA's potential in every method. It leaves out the frozen core's polarisation at Al and Mg. No zero-field splitting is given, since this method can't give one for spins on heavier atoms or on separate anions. The calculation is scalar-relativistic, with no spin–orbit coupling, and so has no g shift and no orbital term. It has no vibrations either. Nuclear spins, moments and abundances are from EasySpin's table, after Stone (IAEA INDC(NDS)-0658 and 0650).", "lab_check": "For nuclei other than transition-metal guests' own, the method passed its check against 73 measured couplings of 45 centres: HSE06's median error in a coupling's size was 7%, with 65 within 30%. DD-PBE0's was 7%, r²SCAN's 10% and PBEsol's 19%. HSE06's median error in 16 measured quadrupole couplings' sizes was 8%, and 58 of 71 centres had the point group of their source's model. Signs weren't checked, and many of the measured values were read from abstracts or from others' tables. Another 8 measured centres have no finished calculation.", "known_error": "In tests in HSE06 on a few centres, the largest coupling of the atom with the most spin changed by up to 7% in a cell twice as large (5 centres, in SiC, AlN, Si₃N₄ and HfO₂), by up to 3% with a higher cutoff and finer grids (9 centres), and by under 1% when relaxed further (10). In the first two of those tests, weaker couplings changed by up to 11% and 6%. All of those were at the Γ point. For five more centres in smaller cells of InGaZnO₄, In₂O₃ and ZnO, three of them at a mean-value point, the higher cutoff and finer grids changed none by over 4%. In narrower gaps the spin reaches further, and the errors are larger: for Se⁺ in Si, in PBEsol, 512 sites on a mesh changed the nearest Si's coupling by about 20%, and a weaker one by over a factor of two. Each PAW file was tested on a few small radicals or free ions, against all-electron X2C in PySCF in the same functional, with the coupling's operator by our own code. Each isotope below has VASP's error in a for the worst test with s-like spin, and for the worst with pure p or d spin, whose a comes from polarisation alone, where there was such a test. Those errors are percentages of the all-electron HSE06 value, and a positive one lies on the side away from zero. With p or d spin, much of r²SCAN's and PBEsol's difference from HSE06 in a is this error in the core's treatment, so b and the atoms' spins compare the functionals more fairly. The field gradients weren't tested in that way. Quadrupole couplings of B, Zn, Ga, Ge and In may be somewhat off. Searching 61 defects again, with three times the random moves, found a lower state at 7 of their 183 stable charges (4%).", "definitions": "Couplings are for H = S·A·I, with the state's whole spin S, and include the sign of the isotope's magnetic moment. The isotropic part a is the contact term. The axial part b is half of the dipolar principal value of largest size, so an axial tensor has a + 2b along its axis and a − b across it. At g = 2, 28.0 MHz splits a line by 1 mT. Vzz is the electric field gradient's principal value of largest size, and η is |Vxx − Vyy|/|Vzz|. In the methods other than HSE06, b and Vzz are from the principal values whose axes lie nearest to HSE06's. An atom's spin is the net spin, in electrons, of all the space that is nearer to it than to any other atom, so a vacancy's is shared among its neighbours. The parts by angular momentum are those within its PAW sphere, which misses much of a diffuse orbital and can take in some of a neighbour's. Places are in Å from the defect's middle. They and the axes are in the Cartesian frame of the primitive cell below. A small v is a vacancy.", "notes": ["The quadrupole coupling of Al may be somewhat too small, through its PAW file."], "structure_in_HSE06": {"in_words": "One C lies 0.82 Å from a 6-fold site of Al, with 3 O at 1.29 to 1.30 Å. One Mg lies on a 6-fold site of Al, with 6 O at 1.94 to 2.25 Å. Those two atoms are 3.09 Å apart.", "atoms_as_element_x_y_z_spin": ["C -0.02 -1.39 0.67 0.00", "Mg 0.02 1.39 -0.67 0.00", "O -0.67 -0.28 0.66 0.01", "O 1.27 -1.37 0.69 0.01", "O -0.67 -2.52 0.69 0.00", "O 1.01 2.85 -1.50 0.00", "O -1.75 1.48 -1.48 0.01", "O 0.77 -0.10 -1.72 0.81", "O 1.46 1.39 0.77 0.00", "O -0.76 2.60 0.78 0.00", "O -1.64 -1.43 -1.69 0.75"]}, "spin_on_all_atoms_by_element": {"HSE06": {"Al": -0.03, "C": 0.0, "Mg": 0.0, "O": 2.03}, "DD-PBE0": {"Al": -0.04, "C": 0.0, "Mg": 0.0, "O": 2.04}, "r²SCAN": {"Al": -0.03, "C": 0.0, "Mg": 0.0, "O": 2.03}, "PBEsol": {"Al": -0.01, "C": 0.0, "Mg": 0.0, "O": 2.01}}, "isotopes": {"²⁵Mg": {"I": "5/2", "γ/2π_MHz/T": -2.608, "Q_barn": 0.199, "natural_abundance_percent": 10.0, "tests_on_radicals": {"with s-like spin": {"all_electron_a_in_HSE06_MHz": -177, "VASP's_error_percent": {"HSE06": 0, "r²SCAN": -6, "PBEsol": 0}}, "VASP's_error_in_b_in_HSE06_percent": 1}}, "¹³C": {"I": "1/2", "γ/2π_MHz/T": 10.708, "natural_abundance_percent": 1.07, "tests_on_radicals": {"with s-like spin": {"all_electron_a_in_HSE06_MHz": 288, "VASP's_error_percent": {"HSE06": 1, "r²SCAN": 9, "PBEsol": 5}}, "with pure p spin": {"all_electron_a_in_HSE06_MHz": 83.2, "VASP's_error_percent": {"HSE06": 5, "r²SCAN": 40, "PBEsol": 19}}, "VASP's_error_in_b_in_HSE06_percent": 3}}, "¹⁷O": {"I": "5/2", "γ/2π_MHz/T": -5.774, "Q_barn": -0.0256, "natural_abundance_percent": 0.038, "tests_on_radicals": {"with s-like spin": {"all_electron_a_in_HSE06_MHz": -275, "VASP's_error_percent": {"HSE06": 3, "r²SCAN": 15, "PBEsol": 6}}, "with pure p spin": {"all_electron_a_in_HSE06_MHz": -58.8, "VASP's_error_percent": {"HSE06": 5, "r²SCAN": 69, "PBEsol": 19}}, "VASP's_error_in_b_in_HSE06_percent": 2}}, "²⁷Al": {"I": "5/2", "γ/2π_MHz/T": 11.103, "Q_barn": 0.1466, "natural_abundance_percent": 100.0, "tests_on_radicals": {"with s-like spin": {"all_electron_a_in_HSE06_MHz": 640, "VASP's_error_percent": {"HSE06": -1, "r²SCAN": -5, "PBEsol": 0}}, "with pure p spin": {"all_electron_a_in_HSE06_MHz": -118, "VASP's_error_percent": {"HSE06": 4, "r²SCAN": 11, "PBEsol": -4}}, "VASP's_error_in_b_in_HSE06_percent": 0}}}, "about_the_shells": "No symmetry was imposed on the runs. The approximate point group has those of the crystal's operations that keep the nearby atoms within 0.07 Å (0.2 Å in a flexible network, if its bonds match), and the main spins and their couplings within 15%, in HSE06 or on a mesh if one was run. Spins and tensors are averaged over it, since the supercell and its k-point often have less symmetry than the defect. Where they split like nuclei by more than that, the group found is too low. A shell is the nuclei of one element that lie about as far from the defect's middle and whose principal values match within about 5% of the largest, by symmetry or by chance. Its values are their mean, and its place, neighbours and axis are those of one of them. Only the defect's own atoms, those with the most spin and the most strongly coupled are given, and none that lies nearly as close to the defect's image in the next cell. The values are for one frozen structure, whose spin can be gathered on fewer atoms than ESR finds. A real centre that hops or tunnels between like distortions shows their average, and one on another of the host's sites may differ.", "approximate_point_group": "C1", "shells": [{"nucleus": "²⁵Mg", "count": 1, "role": "the defect's own", "place_Å": "0.02 1.39 -0.67", "from_the_nearest_atom_with_the_most_spin_Å": 1.97, "neighbours": "6 O at 1.94 to 2.25 Å", "spin_on_each_atom": {"HSE06": -0.002, "DD-PBE0": -0.002, "r²SCAN": -0.002, "PBEsol": -0.001}, "spin_in_its_sphere_in_HSE06": {"s": -0.001, "p": -0.001}, "isotropic_a_MHz": {"HSE06": 1.26, "DD-PBE0": 1.28, "r²SCAN": 1.23, "PBEsol": 1.13}, "axial_b_MHz": {"HSE06": -0.17, "DD-PBE0": -0.18, "r²SCAN": -0.15, "PBEsol": -0.14}, "principal_values_in_HSE06_MHz": [1.48, 1.38, 0.91], "axis_of_b_in_HSE06": "-0.27 0.72 0.64", "quadrupole_coupling_eQVzz/h_MHz": {"HSE06": 6.23, "DD-PBE0": 6.09, "r²SCAN": 6.6, "PBEsol": 6.49}, "η_in_HSE06": 0.91}, {"nucleus": "¹³C", "count": 1, "role": "the defect's own", "place_Å": "-0.02 -1.39 0.67", "from_the_nearest_atom_with_the_most_spin_Å": 2.83, "neighbours": "3 O at 1.29 to 1.30 Å", "spin_on_each_atom": {"HSE06": 0.001, "DD-PBE0": 0.001, "r²SCAN": 0.001, "PBEsol": 0.001}, "spin_in_its_sphere_in_HSE06": {"p": 0.001}, "isotropic_a_MHz": {"HSE06": -0.07, "DD-PBE0": -0.06, "r²SCAN": 0.02, "PBEsol": -0.27}, "core's_part_of_a_in_HSE06_MHz": -0.1, "axial_b_MHz": {"HSE06": 0.56, "DD-PBE0": 0.58, "r²SCAN": 0.52, "PBEsol": 0.42}, "principal_values_in_HSE06_MHz": [1.05, -0.88, -0.38], "axis_of_b_in_HSE06": "0.11 -0.25 0.96"}, {"nucleus": "¹⁷O", "count": 1, "role": "the one with the most spin in HSE06", "place_Å": "0.77 -0.10 -1.72", "neighbours": "2 Al at 1.85 to 1.90 Å and 1 Mg at 1.97 Å", "spin_on_each_atom": {"HSE06": 0.813, "DD-PBE0": 0.847, "r²SCAN": 0.742, "PBEsol": 0.636}, "spin_in_its_sphere_in_HSE06": {"s": 0.012, "p": 0.662}, "isotropic_a_MHz": {"HSE06": -25.0, "DD-PBE0": -28.2, "r²SCAN": -46.5, "PBEsol": -13.1}, "core's_part_of_a_in_HSE06_MHz": 52.5, "axial_b_MHz": {"HSE06": -61.9, "DD-PBE0": -64.3, "r²SCAN": -56.7, "PBEsol": -46.5}, "principal_values_in_HSE06_MHz": [-149, 38.4, 35.4], "axis_of_b_in_HSE06": "0.14 -0.66 0.73", "quadrupole_coupling_eQVzz/h_MHz": {"HSE06": -13.7, "DD-PBE0": -14.4, "r²SCAN": -12.2, "PBEsol": -9.49}, "η_in_HSE06": 0.1}, {"nucleus": "¹⁷O", "count": 1, "place_Å": "-1.64 -1.43 -1.69", "from_the_nearest_atom_with_the_most_spin_Å": 2.75, "neighbours": "3 Al at 1.86 to 2.06 Å", "spin_on_each_atom": {"HSE06": 0.752, "DD-PBE0": 0.795, "r²SCAN": 0.669, "PBEsol": 0.559}, "spin_in_its_sphere_in_HSE06": {"s": 0.012, "p": 0.618}, "isotropic_a_MHz": {"HSE06": -25.0, "DD-PBE0": -28.5, "r²SCAN": -43.0, "PBEsol": -12.1}, "core's_part_of_a_in_HSE06_MHz": 49.3, "axial_b_MHz": {"HSE06": -58.7, "DD-PBE0": -61.8, "r²SCAN": -52.8, "PBEsol": -42.9}, "principal_values_in_HSE06_MHz": [-142, 33.9, 33.4], "axis_of_b_in_HSE06": "0.51 0.32 0.79", "quadrupole_coupling_eQVzz/h_MHz": {"HSE06": -12.2, "DD-PBE0": -13.1, "r²SCAN": -10.5, "PBEsol": -7.87}, "η_in_HSE06": 0.23}, {"nucleus": "¹⁷O", "count": 1, "place_Å": "-3.10 -1.29 -3.60", "from_the_nearest_atom_with_the_most_spin_Å": 4.47, "neighbours": "4 Al at 1.88 to 2.05 Å", "spin_on_each_atom": {"HSE06": 0.184, "DD-PBE0": 0.159, "r²SCAN": 0.204, "PBEsol": 0.212}, "spin_in_its_sphere_in_HSE06": {"s": 0.005, "p": 0.163}, "isotropic_a_MHz": {"HSE06": -14.3, "DD-PBE0": -15.1, "r²SCAN": -18.2, "PBEsol": -9.29}, "core's_part_of_a_in_HSE06_MHz": 13.3, "axial_b_MHz": {"HSE06": -15.9, "DD-PBE0": -14.0, "r²SCAN": -17.3, "PBEsol": -17.1}, "principal_values_in_HSE06_MHz": [-46.1, 1.73, 1.52], "axis_of_b_in_HSE06": "0.61 -0.16 0.78", "quadrupole_coupling_eQVzz/h_MHz": {"HSE06": -1.37, "DD-PBE0": -1.02, "r²SCAN": -1.65, "PBEsol": -1.67}, "η_in_HSE06": 0.85}, {"nucleus": "¹⁷O", "count": 1, "place_Å": "1.65 1.26 -3.62", "from_the_nearest_atom_with_the_most_spin_Å": 2.5, "neighbours": "4 Al at 1.86 to 2.03 Å", "spin_on_each_atom": {"HSE06": 0.102, "DD-PBE0": 0.086, "r²SCAN": 0.124, "PBEsol": 0.146}, "spin_in_its_sphere_in_HSE06": {"s": 0.003, "p": 0.091}, "isotropic_a_MHz": {"HSE06": -8.31, "DD-PBE0": -8.71, "r²SCAN": -10.8, "PBEsol": -5.56}, "core's_part_of_a_in_HSE06_MHz": 7.52, "axial_b_MHz": {"HSE06": -9.15, "DD-PBE0": -7.94, "r²SCAN": -10.8, "PBEsol": -12.0}, "principal_values_in_HSE06_MHz": [-26.6, 0.85, 0.82], "axis_of_b_in_HSE06": "-0.44 -0.47 0.77", "quadrupole_coupling_eQVzz/h_MHz": {"HSE06": 0.93, "DD-PBE0": 1.1, "r²SCAN": 0.78, "PBEsol": 0.83}, "η_in_HSE06": 0.91}, {"nucleus": "¹⁷O", "count": 1, "place_Å": "0.76 -2.65 -1.63", "from_the_nearest_atom_with_the_most_spin_Å": 2.55, "neighbours": "3 Al at 1.79 to 1.87 Å", "spin_on_each_atom": {"HSE06": 0.057, "DD-PBE0": 0.045, "r²SCAN": 0.093, "PBEsol": 0.14}, "spin_in_its_sphere_in_HSE06": {"s": 0.002, "p": 0.051}, "isotropic_a_MHz": {"HSE06": -7.25, "DD-PBE0": -7.06, "r²SCAN": -10.1, "PBEsol": -7.33}, "core's_part_of_a_in_HSE06_MHz": 4.07, "axial_b_MHz": {"HSE06": -4.29, "DD-PBE0": -3.63, "r²SCAN": -6.06, "PBEsol": -8.31}, "principal_values_in_HSE06_MHz": [-15.8, -3.93, -1.99], "axis_of_b_in_HSE06": "-0.28 0.93 0.23", "quadrupole_coupling_eQVzz/h_MHz": {"HSE06": 3.71, "DD-PBE0": 3.73, "r²SCAN": 3.25, "PBEsol": 2.72}, "η_in_HSE06": 0.27}, {"nucleus": "²⁷Al", "count": 1, "place_Å": "-2.46 0.10 -2.37", "from_the_nearest_atom_with_the_most_spin_Å": 3.3, "neighbours": "6 O at 1.79 to 2.01 Å", "spin_on_each_atom": {"HSE06": -0.009, "DD-PBE0": -0.009, "r²SCAN": -0.008, "PBEsol": -0.005}, "spin_in_its_sphere_in_HSE06": {"s": -0.003, "p": -0.005, "d": -0.001}, "isotropic_a_MHz": {"HSE06": -13.8, "DD-PBE0": -14.2, "r²SCAN": -12.4, "PBEsol": -10.6}, "axial_b_MHz": {"HSE06": 0.63, "DD-PBE0": 0.67, "r²SCAN": 0.51, "PBEsol": 0.42}, "principal_values_in_HSE06_MHz": [-14.8, -14.2, -12.6], "axis_of_b_in_HSE06": "0.70 -0.58 0.43", "quadrupole_coupling_eQVzz/h_MHz": {"HSE06": -4.52, "DD-PBE0": -4.69, "r²SCAN": -4.19, "PBEsol": -4.2}, "η_in_HSE06": 0.49}], "agreement_between_methods": {"about": "Each is against HSE06. The overlap is 1 − Σ|s − s′|/Σ(|s| + |s′|) over all atoms, and is 1 where their spins are the same. The counts and the mean are over the shells above that have a principal value of 5 MHz or more in HSE06, and the mean is of the changes' sizes, in the principal value whose axis lies nearest to that of HSE06's largest.", "DD-PBE0": {"overlap_of_the_atoms'_spins": 0.96, "shells_with_the_same_sign_of_a": "6 of 6", "same_strongest_shell": true, "mean_change_in_the_largest_principal_value_percent": 6}, "r²SCAN": {"overlap_of_the_atoms'_spins": 0.93, "shells_with_the_same_sign_of_a": "6 of 6", "same_strongest_shell": true, "mean_change_in_the_largest_principal_value_percent": 17}, "PBEsol": {"overlap_of_the_atoms'_spins": 0.82, "shells_with_the_same_sign_of_a": "6 of 6", "same_strongest_shell": true, "mean_change_in_the_largest_principal_value_percent": 26}}, "host_crystal": {"space_group": "R-3c", "primitive_cell_Å": ["-4.7596 0.0000 0.0000", "2.3798 -4.1219 0.0000", "-2.3798 1.3740 4.3321"], "supercell_matrix": [[-2, -3, -1], [0, 2, -1], [3, 0, -1]], "nearest_image_Å": 12.7}, "run_times": ["a rough start in PBEsol or PBEsol+U, an HSE06 relaxation, and the couplings in HSE06 and then in the three other methods, in VASP (190 atoms): 6,700 s on 16 vCPUs (Intel Xeon)."]}